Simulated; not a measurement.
{"what": "The least recoil energy that knocks GeHCl₂ off a surface, as in sputtering and in the ion step of plasma atomic layer etching", "surface": "bare Ge(100), with buckled dimers (p(2×2)), then modified (added HCl: 8 in the cell, or 6.3 per nm²)", "kick": "It's given to the group GeHCl₂, led by its Ge, along the outward normal. All its atoms get the same velocity, whereas a real collision usually hits one. Of a recoil of the Ge alone, only 50% would be the motion of the group as a whole, so its threshold could be quite different.", "series": "Other records change the material, its ending, the modifier, its coverage, the kicked atoms or the angle.", "method": "Born–Oppenheimer molecular dynamics in plane-wave PAW DFT, with r²SCAN in VASP, a cutoff of 400 eV and no dipole correction. It has a shifted 2×2 mesh, Gaussian smearing of 0.08 eV, whose free energy it follows, and the PAW files Cl, Ge and H.", "search": "The kicked atoms are given one common velocity, and the rest start still, at 0 K. Velocity Verlet moves them on VASP's forces, with no thermostat and a time step that keeps each move under about 0.1 Å. As bonds stretch, the electrons are solved again from spin-polarised starts, and a lower state is taken. A trial near the threshold then goes back to about where that state became the lower. The energy that it still gains is added to the outward motion of the kicked atoms and their ligands. A trial ends once the leading atom has turned back, or has come clear, with whatever it carries, by 2.5 Å more than the covalent radii's sum and at least 4 Å, or by 0.8 Å less once it's over the whole slab and pulled by under 0.2 eV/Å. One that does neither in 1.6 ps or 700 steps, or that nears the slab's next image, counts as not leaving. One that is clear counts as leaving if it has energy to spare. That is its kinetic energy along the normal, less the binding that remains and the numerical drift of the total energy, of which a hot molecule, or one with atoms that weren't kicked, is charged only its rise's share. The binding comes from the slab and the fragment calculated apart, each neutral and as it stands. Kicks are tried until one that takes it off and one that doesn't lie within 6%. That assumes that a stronger kick never does less, which can fail where the atom runs into others or can take them with it. Where that seemed likely, a weaker kick was tried too.", "limits": "This is one site and one direction, and counts only the first flight. What leaves is taken to be neutral, and the electrons stay in their lowest state that was found. Their total spin is free to change, which a real flight may be too quick for, and would then cost more. There are no vibrations, which would spread the threshold, and no spin–orbit coupling, which would lower it for a heavy open-shell atom. It isn't the ion energy at which sputtering begins, since an ion passes on only part of its energy, and that has to be turned outwards.", "check_against_measurements": "Three thresholds in r²SCAN were checked against electron-beam damage. A threshold's largest part is the energy to free an atom, which was checked by 24 elements' cohesive energies, without zero-point or spin–orbit terms. In r²SCAN those are a mean of 0.36 eV (6%) off, and the differences between elements 0.51 eV (25%), of which 94% have the right sign. The three thresholds meet the marks that were set beforehand, but those differences miss theirs, of 20%, so a comparison between elemental solids is rough. Ge's own cohesive energy is 3.89 eV, 0.8% over its sublimation enthalpy at 298 K (CODATA, 1989). Its bonds to other elements weren't checked.", "slab": "Cl₈Ge₅₆H₂₄, over 128 Å². The slab was cut from the bulk crystal, with 7 atomic layers and an H-capped back. The lowest 2 layers and their H are held. Of the surface before its modification: The p(2×2) buckling stands in for the real face's closely related c(4×2). The modified layer is the lowest, in r²SCAN+rVV10 in our DFT code, of those that learned potentials proposed after 18,830 trial structures. A plasma leaves a layer that is less ordered, and often thicker. Its lattice is r²SCAN+rVV10's, from our DFT code. Its free atoms were relaxed in r²SCAN in VASP, to a largest force of 0.04 eV/Å.", "threshold_in_r²SCAN": {"eV": 3.06, "between_eV": [2.982, 3.146], "found": "as the middle of those two kicks, to within 2.7%", "the_Ge_leaves_just_above_it_as": "GeHCl₂", "ratio_to_the_frozen_removal_energy": 1.33}, "the_kicked_atoms": {"about": "In r²SCAN, before the kick. Bonds are judged by distance, up to 1.25 times the covalent radii's sum, but none is counted between a compound's cations, and only one for an H on a non-metal. Bader's charges scatter by about 0.1 e between like atoms, and divide a bond between the host's own atoms unreliably.", "kicked_mass_Da": 144.5, "depth_of_the_Ge_under_the_highest_atom_Å": 1.8, "bonds_to_the_rest_Å": {"Ge–Ge": [2.47]}, "bonds_within_the_group_Å": {"Ge–Cl": [2.14, 2.16], "Ge–H": [1.53]}, "Bader_charges_e": {"the_kicked_Ge": 1.2, "the_whole_group": -0.04, "mean_of_the_atoms_that_hold_it": {"Ge": 0.46}}, "the_slab's_gap_on_these_k_points_eV": 1.54}, "frozen_removal_energy": {"about": "The energy to take the kicked atoms far away with every atom frozen, theirs and the slab's, as single points on the r²SCAN structure. The slab and the free atoms are each neutral, and each the lowest that a few starting spins led to. The other methods start from r²SCAN's electronic states, and only rVV10 has long-range dispersion. Nothing relaxes, so it's more than a desorption energy.", "eV": {"r²SCAN": 2.31, "r²SCAN+rVV10": 2.63, "PBEsol": 2.35, "RPBE": 1.6, "HSE06": 2.21}, "the_methods": "agree that it costs energy", "spread_eV": 1.03, "spread_%_of_r²SCAN's": 44.4, "moments_in_r²SCAN_μB": {"free GeHCl₂": 1, "the slab that is left": 1.0}}, "trials_in_r²SCAN": [{"kick_eV": 2.982, "outcome": "the Ge turned back", "after_fs": 331, "steps_calculated": 151, "highest_rise_of_the_group's_centre_Å": 2.33, "gained_by_changes_of_spin_state_eV": 0.03, "drift_of_the_total_energy_%_of_the_kick": -2.4}, {"kick_eV": 3.146, "outcome": "GeHCl₂ leaves", "after_fs": 340, "steps_calculated": 155, "highest_rise_of_the_group's_centre_Å": 2.84, "kinetic_energy_along_the_normal_eV": 0.05, "binding_that_remains_eV": 0.1, "spare_eV": 0.02, "gained_by_changes_of_spin_state_eV": 0.04, "drift_of_the_total_energy_%_of_the_kick": -2.4}, {"kick_eV": 3.319, "outcome": "GeHCl₂ leaves", "after_fs": 265, "steps_calculated": 121, "highest_rise_of_the_group's_centre_Å": 2.9, "kinetic_energy_along_the_normal_eV": 0.22, "binding_that_remains_eV": 0.09, "spare_eV": 0.19, "gained_by_changes_of_spin_state_eV": 0.04, "drift_of_the_total_energy_%_of_the_kick": -1.7}, {"kick_eV": 3.535, "outcome": "GeHCl₂ leaves", "after_fs": 230, "steps_calculated": 105, "highest_rise_of_the_group's_centre_Å": 2.95, "kinetic_energy_along_the_normal_eV": 0.45, "binding_that_remains_eV": 0.08, "spare_eV": 0.42, "gained_by_changes_of_spin_state_eV": 0.02, "drift_of_the_total_energy_%_of_the_kick": -1.5}], "the_slowest_flight_that_left": {"about": "In r²SCAN, after the kick of 3.146 eV. The rise, the kinetic energy and the pull are along the normal, for the centre of mass of the kicked atoms with any ligands that hung on them, less any that have broken away. Their moment is that within the PAW spheres, which hold only part of it.", "columns": ["fs", "rise_Å", "kinetic_energy_eV", "the_cell's_potential_energy_eV", "pull_back_eV_per_Å", "moment_μB"], "rows": [[27.19, 0.54, 2.63, 0.46, 1.49, 0.0], [55.79, 1.03, 1.86, 1.03, 1.56, 0.0], [90.99, 1.53, 1.12, 1.62, 1.43, 0.0], [139.39, 2.01, 0.48, 2.27, 1.22, 0.0], [229.59, 2.5, 0.11, 2.72, 0.3, 0.54]], "hardest_pull_eV_per_Å": 1.58, "at_a_rise_of_Å": 0.85, "as_GeHCl₂_comes_clear": {"angle_from_the_normal_deg": 49, "kinetic_energy_of_its_sideways_motion_eV": 0.06, "kinetic_energy_of_its_rotation_and_vibration_eV": 0.05, "kinetic_energy_of_the_slab_eV": 0.27, "largest_move_of_an_atom_of_the_slab_Å": 0.77}}, "tests_of_the_method": {"The frozen removal energy in r²SCAN on a Γ-centred 3×3 mesh": {"eV": 2.31, "difference_eV": 0.0, "difference_%": 0.0}}, "structure": {"about": "In Å, with atoms counted from 0.", "cell": [[11.313, 0.0, 0.0], [0.0, 11.313, 0.0], [0.0, 0.0, 27.1]], "symbols": ["Ge", "Ge", "Ge", "Ge", "Ge", "Ge", "Ge", "Ge", "Ge", "Ge", "Ge", "Ge", "Ge", "Ge", "Ge", "Ge", "H", "H", "H", "H", "H", "H", "H", "H", "H", "H", "H", "H", "H", "H", "H", "H", "Ge", "Ge", "Ge", "Ge", "Ge", "Ge", "Ge", "Ge", "Ge", "Ge", "Ge", "Ge", "Ge", "Ge", "Ge", "Ge", "Ge", "Ge", "Ge", "Ge", "Ge", "Ge", "Ge", "Ge", "Ge", "Ge", "Ge", "Ge", "Ge", "Ge", "Ge", "Ge", "Ge", "Ge", "Ge", "Ge", "H", "H", "Cl", "Cl", "Cl", "H", "Cl", "H", "Ge", "Ge", "Ge", "Ge", "H", "H", "H", "Cl", "H", "Cl", "Cl", "Cl"], "positions": [[8.485, 5.657, 2.938], [0.0, 8.485, 2.938], [8.485, 0.0, 2.938], [0.0, 2.828, 2.938], [2.828, 5.657, 2.938], [5.657, 8.485, 2.938], [2.828, 0.0, 2.938], [5.657, 2.828, 2.938], [9.899, 4.243, 4.352], [1.414, 7.071, 4.352], [9.899, 9.899, 4.352], [1.414, 1.414, 4.352], [4.243, 4.243, 4.352], [7.071, 7.071, 4.352], [4.243, 9.899, 4.352], [7.071, 1.414, 4.352], [7.63, 4.815, 2.007], [9.34, 6.498, 2.007], [0.842, 9.34, 2.007], [10.472, 7.63, 2.007], [7.648, 10.459, 2.0], [9.322, 0.855, 2.0], [10.459, 1.992, 2.0], [0.855, 3.665, 2.0], [1.992, 4.802, 2.0], [3.665, 6.511, 2.0], [4.802, 7.648, 2.0], [6.511, 9.322, 2.0], [1.974, 10.472, 2.007], [3.683, 0.842, 2.007], [4.815, 1.974, 2.007], [6.498, 3.683, 2.007], [0.02, 5.638, 5.765], [2.834, 8.479, 5.758], [11.308, 0.005, 5.777], [2.799, 2.856, 5.766], [1.408, 4.25, 7.269], [4.237, 7.07, 7.188], [1.423, 9.891, 7.159], [4.246, 1.424, 7.093], [2.868, 5.678, 8.675], [5.633, 8.443, 8.663], [2.857, 0.032, 8.508], [5.632, 2.803, 8.524], [4.211, 9.945, 10.0], [7.006, 1.489, 10.078], [10.459, 7.015, 13.384], [5.58, 0.043, 11.464], [-5.636, -0.019, 5.765], [-2.818, 2.817, 5.765], [5.66, -5.662, 5.769], [-2.853, -2.799, 5.766], [-4.248, -1.409, 7.267], [-1.423, 1.418, 7.226], [-4.227, 4.228, 7.163], [-1.416, -4.24, 7.096], [-2.825, 0.033, 8.713], [-0.037, 2.825, 8.705], [-2.804, -5.623, 8.518], [-0.023, -2.857, 8.521], [-1.324, -1.42, 10.002], [1.426, 1.337, 9.994], [-1.5, 4.303, 10.066], [1.377, -4.205, 10.026], [0.523, -0.506, 11.267], [4.299, 0.845, 13.387], [-0.031, -5.613, 11.463], [2.312, -2.289, 11.251], [-2.111, -2.323, 10.962], [2.788, 0.75, 13.164], [1.323, -7.004, 12.467], [6.954, -1.332, 12.491], [11.433, 6.368, 15.179], [4.774, 0.107, 14.637], [-0.037, 0.033, 13.297], [10.641, 8.534, 13.276], [4.357, 4.254, 9.999], [7.06, 6.966, 9.993], [6.13, 5.192, 11.339], [7.902, 3.411, 11.34], [3.507, 3.346, 10.892], [7.972, 7.83, 10.868], [2.341, 2.137, 10.928], [8.347, 6.687, 13.71], [5.699, 5.623, 12.743], [2.856, -2.753, 13.314], [4.701, 2.948, 13.736], [8.529, 2.834, 13.335]], "held_atoms": [0, 1, 2, 3, 4, 5, 6, 7, 8, 9, 10, 11, 12, 13, 14, 15, 16, 17, 18, 19, 20, 21, 22, 23, 24, 25, 26, 27, 28, 29, 30, 31], "kicked_atoms": [46, 72, 75, 83], "direction_of_the_kick": [0, 0, 1], "moves_of_over_0.2_Å_by_the_end_of_the_trial_at_3.146_eV": {"Ge 46": [0.32, -0.47, 2.84], "Ge 62": [0.14, 0.07, 0.19], "Ge 63": [-0.14, -0.13, 0.26], "Ge 66": [-0.22, 0.14, 0.72], "Cl 70": [-0.06, 0.12, 0.55], "Cl 72": [0.8, -1.09, 2.01], "H 75": [0.59, -0.51, 3.14], "H 80": [-0.02, 0.04, 0.2], "Cl 83": [0.62, -0.42, 3.67], "Cl 85": [0.08, 0.28, 0.12], "Cl 86": [0.03, -0.01, 0.2]}}, "run_times": ["r²SCAN relaxation in VASP (88 atoms): 677 s on 32 vCPUs (AMD EPYC).", "single point in VASP (r²SCAN), 7 runs (84 to 88 atoms): 143 to 515 s each on 32 vCPUs (AMD EPYC, Intel Xeon).", "single points of a free atom or molecule in VASP, in several spin states (r²SCAN), 4 runs (4 atoms): 70 to 80 s each on 16 vCPUs (AMD EPYC, Intel Xeon).", "a leg of a r²SCAN trajectory in VASP, 8 runs (88 atoms): 1,743 to 4,588 s each on 32 vCPUs (AMD EPYC, Intel Xeon).", "single points in VASP (r²SCAN, r²SCAN+rVV10, PBEsol, RPBE), 2 runs (84 to 88 atoms): 416 to 564 s each on 32 vCPUs (AMD EPYC).", "single points of a free atom or molecule in VASP, in several spin states (r²SCAN, r²SCAN+rVV10, PBEsol, RPBE) (4 atoms): 106 s on 16 vCPUs (AMD EPYC).", "r²SCAN single point in VASP, with Bader's charges by critic2 (88 atoms): 134 s on 32 vCPUs (AMD EPYC).", "single points in VASP (r²SCAN, HSE06), 2 runs (84 to 88 atoms): 1,211 to 2,135 s each on 32 vCPUs (AMD EPYC).", "single points of a free atom or molecule in VASP, in several spin states (r²SCAN, HSE06) (4 atoms): 97 s on 16 vCPUs (Intel Xeon)."]}